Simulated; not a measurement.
{"formula": "AsF5", "space_group": "P6_3/mmc", "property": "spin–orbit splittings at the band edges", "method": {"name": "r²SCAN with spin–orbit coupling", "program": "dft", "known_error": "In our tests on 11 semiconductors with no atom heavier than tellurium, r²SCAN's split-off energies were typically 5% under the measured ones (in Carrier and Wei, arXiv:cond-mat/0403409), while its gaps are usually too narrow, and its spin splittings have had only one test against measurement (Sakano et al., arXiv:1205.3005)."}, "notes": ["The bands, and so the gap, were made self-consistent with spin–orbit coupling, with no atom moved.", "The crystal has an inversion, which with time reversal keeps every level twofold, so no band's spins are split.", "The remaining notes are on the crystal's structure and ground state.", "In a crystal of molecules, the gap in r²SCAN+rVV10 was typically 35 to 45% narrower than by G₀W₀ in our tests."], "caution": "The crystal's structure or ground state is in some doubt; see the notes after the results.", "values": {"r²SCAN_gap_without_the_coupling_eV": 5.96, "r²SCAN_gap_with_the_coupling_eV": 5.95, "valence_top_at": "Γ", "conduction_bottom_at": "Γ", "valence_spin_splitting_meV": 0, "valence_spin_splitting_coefficient_α_eV_Å": 0, "conduction_spin_splitting_meV": 0, "conduction_spin_splitting_coefficient_α_eV_Å": 0}, "structure": {"cell": {"a": 5.571, "c": 6.125}, "sites": [["As", "2c", "1/3", "2/3", 0.25], ["F", "4f", "1/3", "2/3", 0.5307], ["F", "6h", 0.1597, 0.3194, 0.25]], "relaxed_in": "r²SCAN+rVV10", "starting_structure": "a measured one from the Crystallography Open Database"}, "ground_state": {"method": "r²SCAN+rVV10", "program": "dft", "energy_above_hull_meV_per_atom": 0, "magnetic_order": "none"}, "notes_on_the_results": {"notes": ["Without the coupling, neither edge is a threefold level that lies clear of the other bands, so no split-off energy is given.", "The remaining notes are on the crystal's structure and ground state.", "Its volume ends 11% smaller than in the measured structure from which it began. The calculation leaves out thermal and zero-point expansion.", "Only estimates put some other structures of this formula higher, so one may still be lower. They rest partly on a stored DFT result in the DFT code's r²SCAN+rVV10, and partly on a structure that a learned potential relaxed, and DFT didn't."]}, "run_times": {"this_property": ["r²SCAN single point, 2 runs (12 atoms): 4 s (4×4×4 k-mesh) and 9 s (294 k-points) on 4 vCPUs.", "r²SCAN single point with band energies, 2 runs (12 atoms, 4×4×4 k-mesh): 5 s (bands at 3 k-points) and 10 s (bands at 58 k-points) on 4 vCPUs (AMD EPYC).", "r²SCAN+SOC single point with band energies (12 atoms, 4×4×4 k-mesh, with a search for the band edges over many further k-points): 5 s on 16 vCPUs (AMD EPYC).", "Together these used 3.2 vCPU-minutes."]}}